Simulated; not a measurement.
{"formula": "CaAl4O7", "space_group": "C2/c", "property": "spin–orbit splittings at the band edges", "method": {"name": "r²SCAN with spin–orbit coupling", "program": "dft", "known_error": "In our tests on 11 semiconductors with no atom heavier than tellurium, r²SCAN's split-off energies were typically 5% under the measured ones (in Carrier and Wei, arXiv:cond-mat/0403409), while its gaps are usually too narrow, and its spin splittings have had only one test against measurement (Sakano et al., arXiv:1205.3005)."}, "notes": ["The bands, and so the gap, were made self-consistent with spin–orbit coupling, with no atom moved.", "The crystal has an inversion, which with time reversal keeps every level twofold, so no band's spins are split.", "The remaining notes are on the crystal's structure and ground state.", "The gap in r²SCAN is typically 20 to 30% too narrow, by our tests."], "values": {"r²SCAN_gap_without_the_coupling_eV": 4.77, "r²SCAN_gap_with_the_coupling_eV": 4.77, "valence_top_at": "Γ", "conduction_bottom_at": "Γ", "valence_spin_splitting_meV": 0, "valence_spin_splitting_coefficient_α_eV_Å": 0, "conduction_spin_splitting_meV": 0, "conduction_spin_splitting_coefficient_α_eV_Å": 0}, "structure": {"cell": {"a": 12.856, "b": 8.875, "c": 5.449, "beta": 106.51}, "sites": [["Ca", "4e", 0, 0.1937, 0.25], ["Al", "8f", 0.1204, 0.4405, 0.7443], ["Al", "8f", 0.1632, 0.0861, 0.8038], ["O", "4e", 0, 0.468, 0.25], ["O", "8f", 0.1153, 0.0533, 0.0689], ["O", "8f", 0.1185, 0.2549, 0.6488], ["O", "8f", 0.1929, 0.4435, 0.0809]], "relaxed_in": "r²SCAN", "starting_structure": "a measured one from the Crystallography Open Database"}, "ground_state": {"method": "r²SCAN", "program": "dft", "energy_above_hull_meV_per_atom": 2, "magnetic_order": "none"}, "notes_on_the_results": {"notes": ["Without the coupling, neither edge is a threefold level that lies clear of the other bands, so no split-off energy is given."]}, "run_times": {"this_property": ["r²SCAN+SOC single point with band energies (24 atoms, 36 k-points, with a search for the band edges): 4.3 min on 16 vCPUs (AMD EPYC)."]}}